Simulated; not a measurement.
{"formula": "TaRhIrGa", "space_group": "I-4m2", "property": "orbital make-up of the electronic states", "method": {"name": "r²SCAN, with Löwdin's projections of the states", "program": "our DFT code", "known_error": "In our tests on 61 crystals, our DFT code and VASP agreed within 0.05 eV on a centre and 1 point on a share nine times in ten, but another choice of orbitals often changes a share by 10 to 60% of itself, and typically moves a centre by 0.1 eV, or by 0.3 for an early metal's d and 0.7 for a metal's p."}, "notes": ["Our DFT code projects the states on free atoms' orbitals, made orthogonal by Löwdin's method, and our own script averages over energy, so counts and shares are approximate.", "A shell's centre is the mean energy of the middle 80% of its filled states, over all its element's atoms, and its marks are the means around their 10% and 90% points. Its count includes its share of the bonds, so a formally empty shell has one too.", "Energies are from the Fermi level, and states are counted down to −12 eV, or −17 for Ta 5d, Ga 4s and Ga 4p. A shell may have gaps between its marks, so its centre is a mean and needn't be a level. Weight in a distant band can pull a mark far out, and the centre too.", "Densities of states are of both spins, and are converged to about 5%, except beside narrow peaks and in dips. Those at the Fermi level are averaged over about 0.1 eV, so beside a steep edge they take in its tail.", "The rest of the states lies in shells that aren't named, such as most elements' outer s, or in no orbital, as between the atoms. Most metals' empty p shells aren't projected on, so their neighbours' counts and shares take in part of that weight.", "These states are calculated without spin–orbit coupling, which would split Ir 5d and Ta 5d."], "structure": {"cell": {"a": 4.016, "c": 7.352}, "sites": [["Ta", "2a", 0, 0, 0], ["Rh", "2c", 0, 0.5, 0.25], ["Ir", "2d", 0, 0.5, 0.75], ["Ga", "2b", 0, 0, 0.5]], "relaxed_in": "r²SCAN", "starting_structure": "a calculated one from the Alexandria database"}, "values": {"filled_shells": {"Ta 5d": {"electrons_per_atom": 3.8, "centre_eV": -3.94, "lower_mark_eV": -6.8, "upper_mark_eV": -1.3}, "Rh 4d": {"electrons_per_atom": 8.3, "centre_eV": -3.53, "lower_mark_eV": -5.8, "upper_mark_eV": -1.7}, "Ir 5d": {"electrons_per_atom": 7.9, "centre_eV": -3.83, "lower_mark_eV": -5.9, "upper_mark_eV": -1.8}, "Ga 4s": {"electrons_per_atom": 1.1, "centre_eV": -8.23, "lower_mark_eV": -10.0, "upper_mark_eV": -2.7}, "Ga 4p": {"electrons_per_atom": 2.4, "centre_eV": -4.58, "lower_mark_eV": -7.3, "upper_mark_eV": -1.4}}, "states_at_the_fermi_level_per_eV_per_atom": 0.19, "mean_states_per_eV_per_atom_in_ranges_from_the_fermi_level": {"−1.5 to 0 eV": 0.32, "−0.3 to 0 eV": 0.14, "0 to 0.3 eV": 0.37, "0 to 1.5 eV": 0.77}, "shares_at_the_fermi_level_percent": {"Ta 5d": 39, "Rh 4d": 25, "Ir 5d": 18, "Ga 4p": 12, "the rest": 5}, "states_at_the_fermi_level_per_eV_per_atom_of_its_element": {"Ta 5d": 0.29, "Rh 4d": 0.19, "Ir 5d": 0.13, "Ga 4s": 0.004, "Ga 4p": 0.09}}, "ground_state": {"method": "r²SCAN", "program": "our DFT code", "energy_above_hull_meV_per_atom": 0, "magnetic_order": "none"}, "notes_on_the_results": {"notes": ["Within 1.5 eV of the Fermi level the density of states, per eV and atom and averaged over about 0.1 eV, is highest (1.40) at +1.20 eV. Within 1.5 eV of the Fermi level it is lowest (0.14) at −0.10 eV."]}, "run_times": {"this_property": ["Our DFT code, r²SCAN single point with density of states (4 atoms, 10×10×10 k-mesh, 19×19×19 k-mesh for the density of states): 40 s on 4 vCPUs (AMD EPYC)."]}}